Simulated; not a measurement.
{"formula": "MnV3O9", "space_group": "C2/c", "property": "lattice thermal conductivity", "of": {"temperature_K": 600}, "method": {"name": "the phonons' Boltzmann equation by relaxation times, with three-phonon and isotope scattering but none by spins, and wave-like tunnelling between branches, on forces from r²SCAN+U", "program": "The DFT code and phono3py 4.13, with our own scripts for the force constants", "known_error": "In our tests near 300 K, some in PBEsol, crystals that were too anharmonic for this method or had imaginary modes came out at 0.3 to 4 times the measured value."}, "notes": ["The crystal is taken as perfectly ordered, and any mixing of its elements on one kind of site, as in a solid solution, would usually lower the conductivity, and greatly if their masses differ widely.", "The forces are those of the antiferromagnetic state that was calculated, at 0 K. Heat that the spins carry is left out, and so is their scattering of phonons. That scattering would lower the lattice's part, above all where the spins are disordered. In our test at 300 K, MnF₂, MnO and MnTe, and NiO and Fe₂O₃ with a U, came out at 0.7 to 1.4 times their measured conductivities, but Cr₂O₃ at 3.4 times.", "An element's sites are numbered in the order in which the structure lists them.", "Wavevectors q are in the reciprocal axes of the conventional cell.", "The remaining notes are on the crystal's structure and ground state.", "In our tests on oxides, the gap in r²SCAN with a U missed measured ones by 0.5 eV on average, and was about as often too wide as too narrow.", "r²SCAN+U can choose the wrong magnetic order, or give one to a crystal that really has none."], "caution": "Some of these results are doubtful; see the notes after them.", "values": {"conductivity_W_per_m_K": null}, "structure": {"cell": {"a": 14.047, "b": 6.94, "c": 10.158, "beta": 127.87}, "sites": [["Mn", "4c", 0.25, 0.25, 0], ["V", "4e", 0, 0.4785, 0.25], ["V", "8f", 0.1234, 0.0982, 0.1901], ["O", "4a", 0, 0, 0], ["O", "8f", 0.0742, 0.3299, 0.2011], ["O", "8f", 0.103, 0.3851, 0.9133], ["O", "8f", 0.1595, 0.0418, 0.8504], ["O", "8f", 0.237, 0.1235, 0.1865]], "relaxed_in": "r²SCAN+U (U = 1.7 eV on Mn and 1 eV on V)", "starting_structure": "a calculated one from the Alexandria database"}, "ground_state": {"method": "r²SCAN+U", "program": "dft", "energy_above_hull_meV_per_atom": 10, "magnetic_order": "antiferromagnetic"}, "notes_on_the_results": {"notes": ["The conductivity isn't settled, since the fitted force constants give imaginary phonons, among them one of 22i cm⁻¹ at q = (0, 2/3, 0) (in the Brillouin zone of C2/c), with 67% of its kinetic energy on O (20% on O4 and 15% on O5) and 27% on V (23% on V2), so the crystal may be unstable at 0 K in this method, though the error from the fit or the k-points can be as large in a soft mode.", "With the imaginary modes simply left out, phono3py gives 1.4 W/(m K) at 600 K, as a mean over directions, with principal values from 1.1 to 1.6. That is by relaxation times and tunnelling, and without four-phonon scattering. It may be far off, and counts as no value. In our test in DFT, five real crystals with modes of up to 110i cm⁻¹ came out at 0.3 to 1.9 times their measured conductivities.", "Its harmonic spectrum, by frozen waves, leaves it unsettled whether any mode is imaginary. The lowest came out at 8i cm⁻¹ at q = (0, 2/3, 0)."]}, "run_times": {"this_property": ["Drawing of randomly displaced supercells: 3 s on 4 vCPUs (AMD EPYC).", "r²SCAN+U single point, 40 runs (spin-polarised): from 2.0 min (156 atoms, 4 k-points) to 21 min (260 atoms, 2×2×2 k-mesh) on 16 vCPUs, summing to 3.5 h.", "PBEsol+U single point, 3 runs (52 atoms, spin-polarised): from 21 s (18 k-points) to 51 s (54 k-points) on 16 vCPUs (Intel Xeon), summing to 97 s.", "PBEsol+U search for the lowest filling of the orbitals (52 atoms, 4 k-points, spin-polarised, light settings): 58 s on 4 vCPUs (Intel Xeon).", "PBEsol+U relaxation (52 atoms, 18 k-points, spin-polarised, 8 steps): 67 s on 16 vCPUs (Intel Xeon).", "PBEsol+U single point with band energies, 2 runs (52 atoms, 54 k-points, spin-polarised): 52 s (bands at 10 k-points) and 2.0 min (bands at 58 k-points) on 16 vCPUs (Intel Xeon).", "PBEsol+U DFPT permittivity and Born charges with their ground state (52 atoms, 32 k-points, further k-points of its own for the field's response, spin-polarised): 5.6 min on 16 vCPUs (Intel Xeon).", "phono3py, harmonic phonons, after a fit of force constants to given forces (26 atoms, 210 q-points): 4.8 min on 16 vCPUs (AMD EPYC).", "phono3py, phonon Boltzmann transport by relaxation times with three-phonon scattering, after a fit of force constants to given forces (26 atoms, 210 q-points): 8.3 min on 16 vCPUs (AMD EPYC).", "Together these used 63 vCPU-hours."]}}